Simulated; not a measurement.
{"formula": "HfNiZn2", "space_group": "Cmcm", "property": "orbital make-up of the electronic states", "method": {"name": "r²SCAN, with Löwdin's projections of the states", "program": "our DFT code", "known_error": "In our tests on 61 crystals, our DFT code and VASP agreed within 0.05 eV on a centre and 1 point on a share nine times in ten, but another choice of orbitals often changes a share by 10 to 60% of itself, and typically moves a centre by 0.1 eV, or by 0.3 for an early metal's d and 0.7 for a metal's p."}, "notes": ["Our DFT code projects the states on free atoms' orbitals, made orthogonal by Löwdin's method, and our own script averages over energy, so counts and shares are approximate.", "A shell's centre is the mean energy of the middle 80% of its filled states, over all its element's atoms, and its marks are the means around their 10% and 90% points. Its count includes its share of the bonds, so a formally empty shell has one too.", "In our tests against measurement (in arXiv:1505.05245 and arXiv:2007.11150), r²SCAN put the d states of Zn and Cd 1.6 to 3.2 eV too high.", "Energies are from the Fermi level, and states are counted down to −12 eV, or −17 for Hf 5d and Zn 3d. A shell may have gaps between its marks, so its centre is a mean and needn't be a level. Weight in a distant band can pull a mark far out, and the centre too.", "Densities of states are of both spins, and are converged to about 5%, except beside narrow peaks and in dips. Those at the Fermi level are averaged over about 0.1 eV, so beside a steep edge they take in its tail.", "The rest of the states lies in shells that aren't named, such as most elements' outer s, or in no orbital, as between the atoms. Most metals' empty p shells aren't projected on, so their neighbours' counts and shares take in part of that weight.", "These states are calculated without spin–orbit coupling, which would split Hf 5d."], "values": {"filled_shells": {"Hf 5d": {"electrons_per_atom": 3.5, "centre_eV": -2.4, "lower_mark_eV": -6.2, "upper_mark_eV": -0.3}, "Ni 3d": {"electrons_per_atom": 8.9, "centre_eV": -2.11, "lower_mark_eV": -3.3, "upper_mark_eV": -1.1}, "Zn 3d": {"electrons_per_atom": 9.9, "centre_eV": -7.41, "lower_mark_eV": -7.8, "upper_mark_eV": -6.9}}, "states_at_the_fermi_level_per_eV_per_atom": 0.52, "mean_states_per_eV_per_atom_in_ranges_from_the_fermi_level": {"−1.5 to 0 eV": 0.66, "−0.3 to 0 eV": 0.58, "0 to 0.3 eV": 0.5, "0 to 1.5 eV": 0.42}, "shares_at_the_fermi_level_percent": {"Hf 5d": 49, "Ni 3d": 18, "Zn 3d": 2, "the rest": 32}, "states_at_the_fermi_level_per_eV_per_atom_of_its_element": {"Hf 5d": 1.02, "Ni 3d": 0.37, "Zn 3d": 0.017}}, "structure": {"cell": {"a": 3.96, "b": 8.912, "c": 6.692}, "sites": [["Hf", "4c", 0, 0.0719, 0.25], ["Ni", "4c", 0, 0.7824, 0.25], ["Zn", "8f", 0, 0.3631, 0.0546]], "relaxed_in": "r²SCAN", "starting_structure": "a calculated one from the Alexandria database"}, "ground_state": {"method": "r²SCAN", "program": "our DFT code", "energy_above_hull_meV_per_atom": 34, "magnetic_order": "none"}, "notes_on_the_results": {"notes": ["Within 1.5 eV of the Fermi level the density of states, per eV and atom and averaged over about 0.1 eV, is highest (1.25) at the lower end of that range. Within 1.5 eV of the Fermi level it is lowest (0.22) at +1.00 eV."]}, "run_times": {"this_property": ["Our DFT code, r²SCAN single point with density of states (8 atoms, 600 k-points, 3,240-point k-mesh for the density of states): 36 s on 16 vCPUs (AMD EPYC)."]}}